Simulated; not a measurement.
{"formula": "Sr2Ru2GeSi", "space_group": "P4mm", "property": "Bader charges", "method": {"name": "r²SCAN, with Bader's analysis of the density", "program": "our DFT code", "known_error": "In our tests on over 100 crystals, our DFT code's and VASP's mean charges of an element differed by 0.01 e in the median, and by about 0.3 e at most, in perchlorates, where our DFT code's match a calculation with all the electrons."}, "notes": ["A Bader charge is not an oxidation state: in a salt it's usually smaller, and in an alloy it also counts how the atoms share the space.", "Our own script averages the atoms' charges, and gives any maximum of the density on a bond between two like atoms of a non-metal or metalloid to those atoms.", "Electrons between the atoms, as in an electride, count as an atom's unless the density has a maximum there."], "structure": {"cell": {"a": 4.326, "c": 7.489}, "sites": [["Sr", "1a", 0, 0, 0], ["Sr", "1b", 0.5, 0.5, 0.3849], ["Ru", "2c", 0.5, 0, 0.6946], ["Ge", "1a", 0, 0, 0.5323], ["Si", "1b", 0.5, 0.5, 0.8329]], "relaxed_in": "r²SCAN", "starting_structure": "a calculated one from the Open Quantum Materials Database"}, "values": {"mean_charges_e": {"Sr": 1.28, "Ru": -0.83, "Ge": -0.67, "Si": -0.24}, "mean_basin_volumes_Å3": {"Sr": 22.9, "Ru": 20.3, "Ge": 28.2, "Si": 25.7}}, "ground_state": {"method": "r²SCAN", "program": "our DFT code", "energy_above_hull_meV_per_atom": 25, "magnetic_order": "none"}, "run_times": {"this_property": ["Our DFT code, r²SCAN single point with Bader charges (6 atoms, 640 k-points): 29 s on 4 vCPUs (AMD EPYC)."]}}